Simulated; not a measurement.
{"formula": "Hf2ZrN4", "space_group": "Cmcm", "property": "core-level binding energy in X-ray photoemission", "of": {"line": "Zr 3d5/2"}, "method": {"name": "HSE06 without the valence electrons' spin–orbit coupling, with a core electron taken out of one atom in a supercell of 70 atoms, and the valence electrons relaxed (ΔSCF)", "program": "dft", "known_error": "In our tests without moments, this calculation in HSE06 put 15 measured lines of elements past Ti too low by 0.4 to 2.8 eV, so only differences between one element's crystals should be set against measurements."}, "notes": ["The hole leaves the supercell charged. The DFT code adds 0.20 eV for its periodic images, with the electrons' permittivity of 9.1 to 12.1 that it gives in r²SCAN.", "Counted from the valence band's top, an energy tells as much of that top as of the atom's charge, and a spectrum that is counted from the Fermi level would lie higher.", "The energies are the calculation's own, with no measured line to set their scale. In the supercell, the DFT code's search for a lower state of the electrons was off. Satellites, vibrations and surfaces are left out."], "caution": "The crystal's structure or ground state is in some doubt; see the notes after the results.", "values": {"binding_energy_from_the_valence_band_top_eV": 178.86, "counted_from": "the valence band's top"}, "structure": {"cell": {"a": 3.105, "b": 10.362, "c": 10.425}, "sites": [["Hf", "8f", 0, 0.3684, 0.0726], ["Zr", "4c", 0, 0.1151, 0.25], ["N", "4a", 0, 0, 0], ["N", "4c", 0, 0.4726, 0.25], ["N", "8f", 0, 0.27, 0.6205]], "relaxed_in": "r²SCAN", "starting_structure": "a calculated one from the Open Quantum Materials Database"}, "ground_state": {"method": "r²SCAN", "program": "dft", "energy_above_hull_meV_per_atom": 0, "magnetic_order": "none"}, "notes_on_the_results": {"notes": ["The same calculation in plain r²SCAN gives 180.49 eV. Part of that difference is the core's own, and alike in all of the element's crystals.", "The remaining notes are on the crystal's structure and ground state.", "In r²SCAN, a gap as narrow as this crystal's is often half the real one, or less."]}, "run_times": {"this_property": ["HSE06 single point (14 atoms, 40 k-points): 15 s on 16 vCPUs (AMD EPYC).", "r²SCAN DFPT permittivity and Born charges with their ground state (14 atoms, 192 k-points, further k-points of its own for the field's response): 65 s on 16 vCPUs (AMD EPYC).", "pydefect, image-charge correction: 1 s on 4 vCPUs (AMD EPYC).", "HSE06 ΔSCF core-level binding energy from a ground state and a spin-polarised core-hole run (70 atoms, 8 k-points): 31 min on 32 vCPUs (AMD EPYC).", "r²SCAN single point (14 atoms, 40 k-points): 7 s on 4 vCPUs (AMD EPYC).", "r²SCAN ΔSCF core-level binding energy from a ground state and a spin-polarised core-hole run (70 atoms, 8 k-points): 2.4 min on 16 vCPUs (AMD EPYC).", "Together these used 17 vCPU-hours."]}}